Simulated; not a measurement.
{"material": "amorphous Ge₆Se₉₄", "nominal_atomic_percent": {"Ge": 6.0, "Se": 94.0}, "how_its_cells_were_made": "A learned potential (a NEP) cooled 6 melts of about 100 atoms (starting temperature 1200 K) at 0.7 K/ps, under 0.3 GPa, and another, PET-MAD, annealed them. VASP, in r²SCAN+rVV10 without spin, then relaxed each glass's atoms and volume at 0 K. The melts were cooled under a load, which was chosen to bring six trial glasses near their measured densities. So fast a quench leaves more disorder than a real glass has, and the composition may really crystallise or unmix.", "cell": "Number 4 of 6. One cell's values scatter about the glass's.", "atoms_in_the_cell": {"Ge": 6, "Se": 94}, "structure": {"method": "A learned potential's quench, last relaxed in r²SCAN+rVV10 by our DFT code.", "cubic_cell_side_angstrom": 14.569, "positions_angstrom": {"Ge": [[7.55, 1.36, 9.05], [6.29, 11.94, 4.98], [1.86, 13.68, 5.82], [4.57, 1.88, 10.85], [8.63, 2.62, 5.94], [3.65, 8.58, 13.46]], "Se": [[13.34, 8.86, 11.5], [7.97, 10.23, 12.42], [5.89, 4.17, 4.29], [0.9, 9.27, 0.91], [11.55, 4.34, 2.88], [9.08, 1.87, 3.7], [13.28, 5.48, 13.24], [10.66, 2.89, 7.2], [14.46, 3.97, 11.94], [1.94, 6.92, 13.32], [0.11, 11.34, 7.7], [9.93, 11.84, 6.45], [6.5, 13.79, 3.45], [3.9, 8.99, 11.12], [8.3, 10.62, 5.28], [6.61, 10.63, 14.25], [11.17, 4.54, 13.71], [12.43, 13.08, 9.4], [12.33, 14.49, 4.65], [3.15, 12.08, 7.11], [8.73, 8.86, 2.37], [9.3, 13.33, 0.56], [2.25, 2.99, 2.55], [1.33, 8.16, 2.96], [11.23, 9.88, 11.5], [0.15, 2.85, 3.76], [6.74, 11.14, 10.51], [10.11, 5.14, 10.77], [7.4, 3.66, 9.67], [3.83, 2.14, 6.64], [4.54, 11.25, 11.13], [5.41, 9.15, 7.92], [6.76, 6.71, 10.37], [3.43, 5.77, 11.86], [4.94, 10.48, 3.64], [0.24, 9.4, 6.3], [1.22, 2.67, 13.49], [8.12, 4.36, 1.29], [11.45, 4.86, 6.11], [2.89, 10.36, 0.28], [6.65, 13.05, 14.45], [11.61, 6.32, 9.45], [3.48, 13.0, 2.6], [1.5, 10.48, 9.46], [11.94, 8.16, 0.74], [0.72, 4.26, 6.73], [2.09, 4.85, 1.18], [9.66, 0.34, 8.69], [3.02, 6.64, 2.47], [6.3, 5.44, 2.37], [0.34, 0.55, 7.04], [13.9, 7.83, 7.73], [11.93, 0.08, 2.35], [9.41, 7.37, 4.04], [11.68, 8.2, 4.48], [11.98, 9.54, 2.59], [7.53, 4.74, 5.87], [2.34, 1.38, 10.24], [7.15, 0.94, 6.74], [6.97, 1.72, 13.38], [13.12, 12.3, 4.94], [1.24, 7.19, 9.01], [7.25, 7.75, 8.27], [4.71, 2.47, 13.17], [10.48, 6.57, 7.39], [13.77, 4.96, 3.3], [7.34, 2.13, 1.06], [14.0, 0.35, 1.24], [5.22, 5.35, 13.33], [1.35, 0.69, 12.28], [5.38, 12.79, 7.05], [0.86, 4.86, 9.0], [9.9, 9.44, 9.58], [9.49, 7.78, 0.47], [12.6, 12.45, 13.44], [14.28, 12.72, 0.47], [11.1, 0.03, 10.58], [14.54, 14.15, 9.15], [2.94, 4.21, 6.05], [10.68, 11.6, 0.04], [5.06, 3.68, 9.38], [5.68, 7.62, 14.22], [3.56, 0.03, 0.93], [6.09, 0.09, 10.43], [3.37, 0.67, 4.8], [0.76, 12.52, 4.01], [8.86, 14.1, 3.79], [0.25, 10.68, 11.39], [4.18, 7.96, 6.32], [8.71, 6.87, 11.61], [5.52, 8.33, 4.44], [4.35, 13.41, 13.65], [11.6, 3.07, 0.92], [9.37, 11.57, 8.71]]}}, "density": {"method": "The volume that VASP's r²SCAN+rVV10 gave after the learned potential's quench.", "known_error": "It was about 4% under the measured density in 32 chalcogenide glasses and films.", "g_per_cm3": 4.22}, "thermal_conductivity": {"method": "Calculated by the harmonic theory of Allen and Feldman, in r²SCAN+rVV10 without spin, by our plane-wave PAW DFT code. That relaxed the cell's atoms again at its volume, to 0.003 eV/Å, and found its force constants by perturbation theory, at 300 eV and Γ. They were interpolated to 4×4×4 wavevectors. The long-ranged forces of the Born charges are left out in this cell, where the filled and empty levels at that k-point, which may be a defect's, lie within 0.5 eV, and the levels there are smeared by 0.05 eV. A mode's diffusivity sums its couplings to the others by the heat flux, and we gave that sum's delta function a Gaussian's standard deviation of 0.35 meV, which is four spacings of the lower half of the modes. The modes have Bose–Einstein statistics, and the structure is frozen at every temperature. Anharmonicity, the long free paths of sound waves, any electrons' heat and a film's interfaces are left out.", "known_error": "It usually reads low, and it failed its check on changes. For about 35 chalcogenide glasses and films at room temperature, it gave a median of about 0.75 of the measured value, and 0.6 to 1.15 for eight in ten. Most bulk selenides read about 0.7, as did Ge₂Sb₂Te₅, the best-measured film, while one laboratory's films and two Te-rich glasses mostly read high. It followed the changes among bulk Ge–Ga–Se glasses, but among like tellurides it did worse than assuming none. Other temperatures are unchecked, and many such glasses soften or crystallise below 600 K.", "at_300_k_w_per_m_k": 0.127, "along_x_y_and_z_at_300_k_w_per_m_k": [0.127, 0.124, 0.129], "by_temperature_w_per_m_k": {"100 K": 0.117, "150 K": 0.123, "200 K": 0.125, "250 K": 0.126, "300 K": 0.127, "400 K": 0.127, "500 K": 0.127, "600 K": 0.128}}, "run_times": ["r²SCAN+rVV10 relaxation, perturbation theory and Allen–Feldman sums in our DFT code (100 atoms): 1,348 s on 16 vCPUs (AMD EPYC)."]}